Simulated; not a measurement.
{"formula": "La2Ag2Ti3O10", "space_group": "I4/mmm", "property": "band gap", "method": {"name": "HSE06, without phonons or spin–orbit coupling, but for the values that name the coupling", "program": "dft", "known_error": "In our tests on 25 oxides of early transition metals to which it gave 2 to 4 eV, HSE06 missed the measured gap, mostly an edge of absorption, by 0.4 eV on average, and was usually too wide."}, "notes": ["Coordinates of k are in the reciprocal axes of the conventional cell."], "structure": {"cell": {"a": 3.837, "c": 28.821}, "sites": [["Ag", "4e", 0, 0, 0.2869], ["La", "4e", 0, 0, 0.4253], ["Ti", "2a", 0, 0, 0], ["Ti", "4e", 0, 0, 0.1474], ["O", "4c", 0, 0.5, 0], ["O", "4e", 0, 0, 0.067], ["O", "4e", 0, 0, 0.2081], ["O", "8g", 0, 0.5, 0.1322]], "relaxed_in": "r²SCAN", "starting_structure": "a measured one from the Crystallography Open Database"}, "values": {"band_gap_eV": 3.36, "gap_type": "indirect", "valence_top_at": "zone-boundary point k = (0.5, 0, 0.5)", "conduction_bottom_at": "Γ", "least_direct_gap_eV": 3.73, "least_direct_gap_at": "Γ", "band_gap_with_spin_orbit_eV": 3.32}, "ground_state": {"method": "r²SCAN", "program": "dft", "energy_above_hull_meV_per_atom": 38, "band_gap_eV": 2.17, "magnetic_order": "none"}, "notes_on_the_results": {"notes": ["The gap with spin–orbit coupling is HSE06's, less the 0.04 eV that the coupling takes from the gap in r²SCAN on this structure."]}, "run_times": {"this_property": ["HSE06 single point with band energies (17 atoms, 49 k-points, bands at 3 k-points): 61 s on 16 vCPUs (AMD EPYC).", "r²SCAN+SOC single point with band energies (17 atoms, 49 k-points, with a search for the band edges): 1.8 min on 16 vCPUs (AMD EPYC).", "Together these used 46 vCPU-minutes.", "Of these, the runs added for a study of the band edges with spin–orbit coupling used 29 vCPU-minutes."]}}